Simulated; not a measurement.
{"formula": "MgHgSe2", "space_group": "Cm", "property": "large polarons", "method": {"name": "r²SCAN+rVV10, by Fröhlich's model and Feynman's solution of it, from the band masses, the Born charges and the vibrations at Γ, with the response to a field in r²SCAN", "program": "dft", "known_error": "In our tests on six simple semiconductors and halides, the electrons' coupling lay within 20% of the value that follows from measurements in five (listed by Devreese, arXiv:cond-mat/0004497) and was half of it in CuCl (whose measured phonon we took from memory), and holes, edges of d or f bands and compounds of Pb, Bi or Po weren't tested."}, "notes": ["Spin–orbit coupling is left out. Where an edge is made of the levels of Hg or Se, other than s levels, it can change that carrier's mass severalfold, and the other values change with the mass.", "Masses are in electron masses, at the polar phonons' energy from each band edge, and α is the Fröhlich coupling. The model leaves out short-range forces, which can trap a carrier whatever its α.", "The remaining notes are on the crystal's structure and ground state.", "Without spin–orbit coupling, a narrow gap in r²SCAN+rVV10 of a compound of Sb, Te, Hg or Tl can be too wide as well as too narrow."], "caution": "Some of these results are doubtful; see the notes after them.", "structure": {"cell": {"a": 14.17, "b": 4.289, "c": 7.339, "beta": 100.29}, "sites": [["Mg", "2a", 0, 0, 0], ["Mg", "2a", 0.2525, 0, 0.7483], ["Hg", "2a", 0.5027, 0, 0.5032], ["Hg", "2a", 0.75, 0, 0.2372], ["Se", "2a", 0.0693, 0, 0.7], ["Se", "2a", 0.3118, 0, 0.4379], ["Se", "2a", 0.5585, 0, 0.1754], ["Se", "2a", 0.8164, 0, 0.9197]], "relaxed_in": "r²SCAN+rVV10", "starting_structure": "a calculated one from the Alexandria database"}, "values": {"electron_frohlich_coupling": null, "electron_polaron_binding_meV": null, "electron_polaron_mass_m_e": null, "hole_frohlich_coupling": null, "hole_polaron_binding_meV": null, "hole_polaron_mass_m_e": null, "mean_longitudinal_polar_phonon_meV": null}, "ground_state": {"method": "r²SCAN+rVV10", "program": "dft", "energy_above_hull_meV_per_atom": 35, "magnetic_order": "none"}, "notes_on_the_results": {"notes": ["A polar vibration is so soft that the coupling depends on small errors in the forces. The lowest polar one lies at 19 cm⁻¹, and its kinetic energy is 83% Hg and 17% Se. Adding (2.5 meV)² to the square of each vibration's energy changes the coupling by more than our limit of 8%.", "ε∞ is 6.66 and ε₀ is 12.6, and 1/ε∞ − 1/ε₀, as a mean over directions, is 0.0708. The longitudinal polar modes that screen most lie between 5 and 39 meV. One mean stands for them only roughly. Of all this, only ε∞ counts as a value.", "Electrons, at Γ: the conductivity mass is 0.12, and α uses ⟨√m⟩² = 0.12. Summed over the polar modes, α is 0.73, and with a mean phonon of 18 meV the length √(ħ/2mω) is 40.7 Å. The polaron is bound by 13.6 meV, and its mass is 0.14. None of these numbers for the electrons counts as a value, since they rest on that soft vibration.", "Holes, at Γ: the conductivity mass is 0.39, and α uses ⟨√m⟩² = 0.61. Summed over the polar modes, α is 1.59, and with a mean phonon of 19 meV the length √(ħ/2mω) is 18.3 Å. The polaron is bound by 30.6 meV, and its mass is 0.72. With the band's anisotropy, the coupling is taken to add to the polaron's mass as α = 2.95 would in a round band. By direction and band, the masses run from about 0.11 to 3.7 or more, so one mass stands for them only roughly. None of these numbers for the holes counts as a value, since they rest on that soft vibration.", "The lowest vibration at Γ, at 19 cm⁻¹, is too near zero to tell whether the crystal would distort.", "With so narrow a calculated gap, ε∞ and a light band's mass can be far off, and the polarons' values with them."]}, "run_times": {"this_property": ["r²SCAN+rVV10 finite-difference Γ-point phonons with their ground state (8 atoms, 120 k-points): 3.6 min on 16 vCPUs (Intel Xeon).", "r²SCAN DFPT permittivity and Born charges with their ground state (8 atoms, 120 k-points, 945-point k-mesh for the density and further k-points of its own for the field's response): 2.2 min on 16 vCPUs (AMD EPYC).", "r²SCAN+rVV10 single point with band energies (8 atoms, 48 k-points, bands at 105 k-points): 21 s on 16 vCPUs (Intel Xeon).", "Together these used 99 vCPU-minutes."]}}